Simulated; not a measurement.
{"material": "amorphous SiO₂/largely crystalline HfO₂ with an oxide layer of Sm, at 10.9×10¹⁴ cations/cm²", "family": "thinner and thicker dipole layers between amorphous silica and largely crystalline hafnia", "design": {"dopant": "Sm", "codopant": null, "share": 50, "cations": 12}, "added_cations_1e14_per_cm2": {"Sm": 10.88}, "method": "Learned potentials made this structure. NEP89 quenched the two films, and PET-MAD relaxed them, and then, with every mass set to 25 u, melted the middle of the stack at 5000 K, held it at 3200 K for 4.5 ps, cooled it to 1400 K in 9 ps and then to 100 K, and relaxed it. r²SCAN in our DFT code at 500 eV (PAW, Γ point, dipole correction) then relaxed it for up to 12 steps, towards 0.12 eV/Å. Atoms tagged 0 stayed where the potentials put them, and those tagged 2 moved as one body. The undoped stacks' and crystalline oxides' values were calculated beforehand in our DFT code, with the same PAW files. A threshold shift is the vacuum step of a blank, which is the same stack with a layer of HfO₂, less this stack's. The learned potential is poor for open 4f shells, so it melted Y in place of Sm, and only the DFT relaxation tells the two apart. There Sm is trivalent, with its 4f electrons held in the core, so their levels are left out of the gap. The blank's layer has as many cations as this one. What HSE06 adds to the blank is taken from a blank with eight. No cell was tested for whether bonds still join the silica to the hafnia.", "check_against_measurements": "At this dose the method failed its check. With La, Al and Y, mean shifts from the blank were 0.37 V off, where predicting no shift gives 0.29, though the three came out in the measured order. From the stack with no layer, which wasn't the check's zero, they were 0.20 V off. The measured values were interpolated or scaled from other doses, and the other elements and quantities are unchecked at this one. No measured shift was compared for Sm.", "limits": "There is no silicon channel, gate metal or fixed charge, and the layer was put at the interface by hand. The potentials have no explicit long-range electrostatics. PET-MAD's energies favour large dipoles more than r²SCAN's do, so it probably exaggerates differences between layers. The slab's free faces can set its gap. The melt's height is fixed by an assumed volume for each oxide, which the added thickness mostly repeats.", "note": "This is one small glass. Its step scatters from glass to glass by 0.6 to 1.2 V, depending on the layer, so only the mean of many is a prediction. A state's shares are as our DFT code divides it among the atoms, and another division would give other shares.", "caution": "Some of these results are doubtful; see the notes after them.", "zero_of_the_shifts": "The blank only adds HfO₂ to HfO₂, which should shift nothing, yet its vacuum step lies 0.41 ± 0.05 V from that of the stack with no layer, for an unknown cause. So the zero of these shifts is unsure by about that much, and those from the blank were mostly more negative than the measured ones.", "threshold_shift_of_all_cells_V": {"mean": -0.687, "standard_error": 0.083, "cells": 125, "mean_from_the_stack_with_no_layer": -0.275}, "r2SCAN": {"vacuum_step_hafnia_less_silica_eV": -0.696, "slab_gap_eV": 4.089, "highest_filled_state_shares": {"O": 0.93, "Si": 0.0, "Hf": 0.02, "Sm": 0.04}, "lowest_empty_state_shares": {"O": 0.62, "Si": 0.09, "Hf": 0.04, "Sm": 0.24}, "threshold_shift_V": -1.059, "largest_force_left_eV_per_angstrom": 1.317, "dopants": {"Sm": {"effective_coordination_number": 5.33, "oxygen_bond_angstrom": 2.326, "share_of_its_oxygens_on_Si": 0.5, "share_of_its_oxygens_on_Hf": 0.55}}, "Si_O_Si_bridges": 38, "oxygens_on_one_Si": 20, "O_O_bonds": 0}, "structure_from_the_learned_potentials": {"cell_angstrom": [10.5, 10.5, 31.0], "elements": "O Si O Si O O O O O O Si O Si O O O O Si O Si O O O Si O O Si O O O O Si Si Si O O Si O Si O O O O O O O Si Si Si O Si O Si Si O Si O O O O Si O Si Si O O O O O O Si O O Hf O O Hf Hf Hf Hf O Hf O O Hf O Hf Hf Hf Hf O Hf O O O Hf O O Hf Hf O O O O O O O O O O O Hf Hf O O O O O Hf O Hf Hf O Hf Hf O O O Hf O O O O O O O Hf O O O O O O O Sm O Sm O Sm Sm Sm O Sm Sm O O Sm Sm O O Sm O O O O Sm O Sm O O O O O O", "tags": "011100111010010010100100011001100000111000110001110100000111101111111011211212222112122221111221122112222122121211212221211211122221121111121211111111111111111111111111111111", "positions_angstrom": [[3.092, 1.121, 7.717], [0.217, 8.146, 11.797], [5.539, 5.876, 9.533], [6.457, 8.619, 11.146], [2.183, 6.984, 5.926], [3.866, 6.94, 7.967], [0.592, 4.72, 9.595], [0.009, 9.722, 11.399], [2.242, 0.616, 12.279], [9.058, 6.115, 8.635], [1.653, 10.024, 11.286], [5.565, 9.463, 7.559], [1.804, 0.98, 8.683], [10.374, 7.023, 10.709], [3.583, 2.873, 5.903], [0.832, 9.074, 6.564], [9.613, 2.892, 10.591], [8.568, 6.41, 7.125], [2.024, 10.25, 9.724], [7.041, 9.083, 8.12], [3.903, 4.361, 8.2], [1.155, 6.861, 15.068], [1.005, 6.893, 8.238], [4.42, 4.039, 6.686], [9.868, 6.897, 6.235], [6.944, 7.016, 11.462], [2.502, 7.85, 15.264], [9.535, 0.22, 5.556], [8.294, 2.97, 8.186], [1.195, 3.479, 11.987], [4.866, 8.558, 11.258], [8.001, 0.454, 6.089], [0.483, 0.132, 6.291], [3.167, 1.306, 6.112], [6.786, 10.088, 5.351], [8.024, 4.979, 6.502], [4.264, 2.952, 15.368], [2.077, 9.454, 15.32], [6.937, 1.114, 11.966], [7.524, 7.674, 7.367], [7.779, 2.079, 5.91], [0.487, 0.898, 7.738], [7.09, 8.916, 9.686], [5.226, 5.0, 11.954], [7.997, 10.326, 7.618], [5.934, 3.531, 6.893], [3.774, 6.914, 6.322], [8.14, 3.005, 9.861], [0.679, 3.365, 10.467], [1.903, 8.395, 11.794], [7.532, 3.424, 6.834], [5.428, 1.707, 12.086], [3.947, 5.738, 9.073], [5.308, 9.598, 5.962], [4.627, 8.132, 5.61], [0.841, 7.464, 6.714], [4.285, 0.281, 5.544], [6.528, 0.882, 17.928], [2.932, 7.396, 16.778], [1.643, 2.311, 9.648], [5.8, 9.937, 18.076], [4.343, 5.45, 5.858], [0.026, 6.19, 9.317], [6.362, 5.554, 10.894], [7.411, 1.692, 10.469], [10.084, 7.816, 13.236], [8.488, 3.312, 15.566], [3.053, 5.737, 10.392], [4.572, 9.649, 17.131], [1.712, 0.873, 5.48], [10.09, 6.818, 14.533], [7.466, 4.38, 10.515], [3.729, 3.069, 23.642], [6.606, 8.235, 20.29], [5.331, 9.993, 19.705], [8.929, 8.315, 25.597], [1.251, 8.262, 20.284], [10.226, 3.064, 25.225], [2.315, 8.317, 24.124], [4.978, 3.065, 25.226], [6.45, 10.065, 23.834], [6.588, 1.389, 20.122], [2.559, 8.377, 21.96], [8.978, 6.564, 23.639], [9.192, 10.111, 21.589], [8.929, 1.317, 25.596], [10.226, 6.564, 25.224], [10.227, 10.064, 25.226], [7.563, 1.315, 24.121], [1.349, 4.782, 20.299], [5.107, 8.355, 21.722], [4.078, 3.08, 21.552], [7.953, 6.742, 19.981], [8.978, 10.063, 23.639], [3.68, 8.318, 25.6], [8.105, 5.267, 16.126], [5.299, 6.736, 19.768], [3.68, 4.821, 25.601], [2.314, 4.818, 24.125], [4.01, 6.563, 21.452], [7.904, 10.09, 20.011], [0.87, 4.815, 25.647], [3.68, 1.318, 25.599], [8.929, 4.816, 25.597], [1.201, 6.567, 23.836], [1.616, 1.425, 18.186], [8.98, 3.065, 23.638], [6.123, 8.314, 25.645], [2.596, 9.96, 19.888], [6.451, 3.064, 23.836], [0.072, 3.008, 19.853], [4.977, 10.064, 25.226], [1.252, 1.316, 20.311], [7.809, 8.348, 21.997], [6.122, 1.314, 25.647], [10.495, 10.149, 19.946], [1.2, 3.065, 23.837], [1.201, 10.067, 23.837], [7.564, 4.815, 24.121], [7.788, 1.313, 21.942], [2.313, 1.316, 24.125], [9.216, 6.498, 21.51], [0.75, 8.533, 18.16], [7.563, 8.315, 24.122], [3.925, 10.037, 21.499], [2.601, 4.834, 21.971], [5.127, 1.275, 21.598], [3.729, 10.066, 23.641], [4.977, 6.564, 25.225], [6.45, 6.564, 23.834], [3.729, 6.568, 23.641], [10.376, 4.777, 21.715], [2.602, 3.007, 20.197], [0.871, 8.315, 25.649], [9.778, 4.847, 17.292], [2.566, 1.182, 21.955], [9.17, 3.075, 21.486], [5.093, 4.803, 21.54], [0.128, 6.475, 19.818], [0.871, 1.314, 25.649], [6.57, 6.178, 15.25], [6.122, 4.814, 25.647], [7.864, 2.93, 19.912], [10.332, 1.35, 21.804], [3.354, 3.025, 18.11], [3.598, 7.42, 14.197], [5.13, 6.311, 16.681], [9.59, 5.335, 14.127], [7.508, 1.464, 15.549], [2.129, 1.086, 14.418], [9.143, 9.571, 18.162], [2.561, 6.612, 20.043], [9.733, 3.232, 13.48], [2.482, 9.893, 17.552], [5.739, 2.431, 15.182], [4.163, 4.265, 16.344], [3.903, 3.126, 11.896], [10.338, 2.732, 17.21], [3.425, 2.996, 13.958], [10.318, 8.288, 21.686], [6.646, 4.866, 19.858], [6.888, 8.7, 18.086], [7.961, 1.642, 13.178], [9.2, 0.797, 16.985], [6.793, 5.182, 17.656], [0.798, 6.377, 17.468], [1.813, 4.558, 18.226], [3.798, 6.992, 12.089], [9.284, 7.157, 15.909], [3.366, 1.797, 16.186], [5.164, 2.915, 19.612], [6.989, 9.936, 12.006], [7.879, 4.812, 21.919], [0.454, 2.256, 14.952]]}, "structure_after_r2SCAN": {"cell_angstrom": [10.5, 10.5, 31.0], "elements": "O Si O Si O O O O O O Si O Si O O O O Si O Si O O O Si O O Si O O O O Si Si Si O O Si O Si O O O O O O O Si Si Si O Si O Si Si O Si O O O O Si O Si Si O O O O O O Si O O Hf O O Hf Hf Hf Hf O Hf O O Hf O Hf Hf Hf Hf O Hf O O O Hf O O Hf Hf O O O O O O O O O O O Hf Hf O O O O O Hf O Hf Hf O Hf Hf O O O Hf O O O O O O O Hf O O O O O O O Sm O Sm O Sm Sm Sm O Sm Sm O O Sm Sm O O Sm O O O O Sm O Sm O O O O O O", "tags": "011100111010010010100100011001100000111000110001110100000111101111111011211212222112122221111221122112222122121211212221211211122221121111121211111111111111111111111111111111", "positions_angstrom": [[3.092, 1.121, 7.717], [0.183, 8.153, 11.756], [5.539, 5.866, 9.516], [6.45, 8.544, 11.114], [2.183, 6.984, 5.926], [3.866, 6.94, 7.967], [0.548, 4.687, 9.533], [0.02, 9.726, 11.312], [2.285, 0.623, 12.176], [9.058, 6.115, 8.635], [1.674, 9.984, 11.249], [5.565, 9.463, 7.559], [1.804, 0.98, 8.683], [10.386, 7.006, 10.68], [3.583, 2.873, 5.903], [0.832, 9.074, 6.564], [9.632, 2.783, 10.536], [8.568, 6.41, 7.125], [2.045, 10.228, 9.685], [7.041, 9.083, 8.12], [3.903, 4.361, 8.2], [1.018, 6.657, 14.658], [1.005, 6.893, 8.238], [4.42, 4.039, 6.686], [9.868, 6.897, 6.235], [6.88, 6.938, 11.463], [2.317, 7.629, 15.022], [9.535, 0.22, 5.556], [8.294, 2.97, 8.186], [1.217, 3.472, 11.9], [4.862, 8.566, 11.221], [8.001, 0.454, 6.089], [0.483, 0.132, 6.291], [3.167, 1.306, 6.112], [6.786, 10.088, 5.351], [8.024, 4.979, 6.502], [4.487, 3.252, 15.026], [1.958, 9.237, 15.054], [6.924, 0.99, 11.852], [7.524, 7.674, 7.367], [7.779, 2.079, 5.91], [0.487, 0.898, 7.738], [7.106, 8.845, 9.67], [5.269, 4.809, 11.833], [7.997, 10.326, 7.618], [5.934, 3.531, 6.893], [3.774, 6.914, 6.322], [8.15, 2.944, 9.834], [0.671, 3.349, 10.407], [1.879, 8.375, 11.807], [7.532, 3.424, 6.834], [5.395, 1.472, 12.075], [3.947, 5.738, 9.073], [5.308, 9.598, 5.962], [4.627, 8.132, 5.61], [0.841, 7.464, 6.714], [4.285, 0.281, 5.544], [6.324, 0.514, 17.464], [2.642, 7.181, 16.56], [1.694, 2.319, 9.624], [5.607, 9.567, 17.568], [4.343, 5.45, 5.858], [0.026, 6.182, 9.3], [6.386, 5.462, 10.845], [7.35, 1.641, 10.372], [9.866, 7.82, 13.09], [8.521, 2.934, 15.277], [3.01, 5.686, 10.347], [4.52, 9.218, 16.472], [1.712, 0.873, 5.48], [9.876, 6.796, 14.368], [7.524, 4.342, 10.452], [3.45, 2.674, 23.223], [6.337, 7.874, 19.855], [4.948, 9.619, 19.11], [8.651, 7.92, 25.178], [0.933, 7.876, 19.963], [9.947, 2.669, 24.806], [2.036, 7.922, 23.705], [4.699, 2.67, 24.808], [6.171, 9.67, 23.416], [6.338, 0.975, 19.701], [2.298, 7.922, 21.569], [8.7, 6.169, 23.22], [8.889, 9.729, 21.144], [8.65, 0.922, 25.178], [9.947, 6.169, 24.806], [9.949, 9.669, 24.807], [7.284, 0.92, 23.702], [1.052, 4.379, 19.931], [4.834, 7.995, 21.271], [3.808, 2.67, 21.146], [7.665, 6.383, 19.57], [8.699, 9.668, 23.22], [3.402, 7.923, 25.181], [7.688, 4.814, 15.691], [4.979, 6.418, 19.288], [3.401, 4.426, 25.182], [2.035, 4.423, 23.706], [3.704, 6.194, 21.011], [7.56, 9.681, 19.573], [0.592, 4.42, 25.228], [3.401, 0.923, 25.18], [8.651, 4.421, 25.179], [0.922, 6.172, 23.417], [1.596, 1.041, 17.713], [8.701, 2.67, 23.22], [5.844, 7.919, 25.226], [2.264, 9.6, 19.662], [6.173, 2.669, 23.417], [-0.188, 2.585, 19.458], [4.699, 9.669, 24.807], [1.007, 0.924, 19.919], [7.51, 7.963, 21.574], [5.843, 0.919, 25.229], [10.19, 9.804, 19.529], [0.922, 2.67, 23.419], [0.922, 9.672, 23.418], [7.286, 4.42, 23.702], [7.513, 0.926, 21.513], [2.034, 0.921, 23.706], [8.914, 6.106, 21.11], [0.584, 8.176, 17.91], [7.284, 7.92, 23.703], [3.66, 9.658, 21.155], [2.315, 4.471, 21.567], [4.874, 0.836, 21.177], [3.45, 9.671, 23.222], [4.698, 6.169, 24.806], [6.171, 6.169, 23.415], [3.451, 6.173, 23.222], [10.084, 4.357, 21.322], [2.341, 2.65, 19.805], [0.593, 7.92, 25.23], [9.299, 4.699, 16.931], [2.316, 0.853, 21.566], [8.901, 2.658, 21.074], [4.775, 4.435, 21.099], [-0.173, 6.098, 19.508], [0.593, 0.919, 25.23], [6.576, 6.283, 14.983], [5.843, 4.419, 25.228], [7.635, 2.481, 19.456], [10.08, 0.953, 21.413], [3.209, 2.804, 17.669], [3.611, 7.178, 14.204], [5.006, 6.493, 16.399], [9.328, 5.292, 14.034], [7.119, 1.317, 15.238], [2.384, 0.996, 14.414], [8.95, 9.098, 17.493], [2.258, 6.202, 19.592], [9.782, 3.095, 13.364], [2.435, 9.404, 17.389], [6.055, 3.298, 14.844], [3.893, 4.351, 16.058], [3.82, 2.944, 11.591], [10.111, 2.48, 16.946], [3.547, 3.094, 13.696], [10.004, 7.928, 21.329], [6.37, 4.466, 19.41], [6.617, 8.268, 17.646], [7.947, 1.533, 13.014], [8.916, 0.474, 16.451], [6.402, 4.837, 17.212], [0.552, 6.048, 17.129], [1.373, 4.094, 17.836], [3.922, 6.838, 12.071], [9.283, 7.341, 15.768], [4.082, 1.782, 15.744], [4.925, 2.496, 19.247], [7.045, 9.829, 11.958], [7.604, 4.406, 21.502], [0.691, 2.252, 14.872]]}, "notes_on_the_results": {"known_limit": "Where our DFT code holds a lanthanide's 4f shell in the core, it uses pslibrary's PAW files with an added f projector. That projector was set by agreement with VASP, so a repeat in VASP isn't wholly independent. "}, "run_times": ["melt and quench of 2 cells with the learned potential PET-MAD, 64 runs (174 atoms): 2,109 to 6,602 s each on 4 vCPUs (AMD EPYC, Intel Xeon).", "r²SCAN relaxation in our DFT code, 126 runs (174 atoms): 210 to 1,578 s each on 16 vCPUs (AMD EPYC, Intel Xeon).", "HSE06 single point in our DFT code, 4 runs (174 atoms): 785 to 1,140 s each on 16 vCPUs (AMD EPYC, Intel Xeon)."]}